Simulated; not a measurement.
{"material": "amorphous Zn₇₅Si₁₄Ga₁₁ oxide", "family": "amorphous oxide semiconductors", "design": {"base": "Zn", "second": "Ga", "second_percent": 11, "third": "Si", "third_percent": 14, "fourth": null, "fourth_percent": 0}, "nominal_atomic_percent": {"Ga": 5.01, "O": 54.44, "Si": 6.38, "Zn": 34.17}, "method": "One cell of this glass, which learned potentials quenched from the melt and DFT then relaxed. One cell's values scatter about the glass's. Springs kept the hot anions from pairing. So fast a quench leaves more disorder than a real glass has, and the composition may really crystallise or unmix. VASP then calculated the cells in r²SCAN+rVV10 at one k-point, without spin. A cell counts as relaxed if no force is over 0.15 eV/Å. A learned potential proposes how the ions follow a strain or a field, and directions in which it slides are pinned. That can leave one cell's modulus a fifth too high. The moduli are Voigt's averages, an upper bound. Neighbours are counted within 1.32 times the cation's usual distance to its three nearest anions, and their means are over the cations. The mean bond length averages each kind of bond's median. The formation energy is from the elements' crystals and molecules, whose runs had their own cutoff and k-meshes, with no correction. The electrons' responses are plain r²SCAN's. ε∞ is from our DFT code, by perturbation theory on a 3×3×3 mesh, with the cells as VASP had relaxed them. The ions' part of κ is VASP's, with Born charges from a finite field at one k-point. The spectrum is VASP's, of independent electrons on a 3×3×3 mesh, with the empty bands raised by HSE06's shift. Tauc's line is fitted where α is 30,000 to 200,000 per cm, and no gap is given where it ends well below the cells' lowest transitions. The index is at 633 nm, from our DFT code's ε∞, with that spectrum's dispersion.", "check_against_measurements": {"summary": "Against measurements on dense films and bulk glasses of oxides and oxynitrides, this method's mean error, and its root-mean-square error in a change, were: density 1% low and 5% (45 cases); Young's modulus 18% low and 21% (29 cases); index 1% high and 3% (34 cases); dielectric constant κ 3% low and 37% (76 cases); Tauc gap 13% low and 23% (31 cases, and 1 with no value). Over amorphous materials of all sorts, they were 1% high and 2% for 50 bond lengths, and 1% high and 13% for 53 coordination numbers. No formation energy or thermal conductivity was compared. Those cases had ε∞ from VASP's finite field at one k-point, so the index and κ with our DFT code's ε∞ haven't been compared with measurements.", "properties": {"density": {"bar": "met", "least_change_taken_as_resolved": "12%"}, "Young's modulus": {"bar": "missed, with an error in a change of 21% (23% among films), against a bar of 11% and 64% for predicting no change", "least_change_taken_as_resolved": "26%"}, "refractive index": {"bar": "missed, with an error in a change of 4.1% among films, against a bar of 3.5% and 19% for predicting no change", "least_change_taken_as_resolved": "7%"}, "dielectric constant κ": {"bar": "missed, with an error in a change of 37% (45% among films), against a bar of 15% and 90% for predicting no change", "least_change_taken_as_resolved": "57%"}, "mean bond length": {"bar": "missed, with an error in a change of 2.7% among films, against a bar of 2% and 22% for predicting no change", "least_change_taken_as_resolved": "4%"}, "mean coordination number": {"bar": "missed, with an error in a change of 13% (15% among films), against a bar of 10% and 69% for predicting no change", "least_change_taken_as_resolved": "17%"}}}, "atoms_in_the_cell": {"Ga": 6, "O": 56, "Si": 6, "Zn": 35}, "density_g_per_cm3": 5.04, "youngs_modulus_gpa": 89.64, "mean_coordination": 4.128, "mean_bond_length_angstrom": 1.924, "formation_energy_ev_per_atom": -1.897, "static_dielectric_constant": 12.397, "refractive_index": 1.934, "bulk_modulus_gpa": 98.826, "shear_modulus_gpa": 33.229, "electronic_dielectric_constant": 3.609, "hse06_gap_between_levels_at_gamma_ev": 3.031, "failures": [], "structure_from_the_learned_potential": {"cubic_cell_side_angstrom": 10.787, "positions_angstrom": {"Ga": [[7.165, 9.151, 4.014], [2.508, 2.148, 7.497], [3.807, 3.493, 2.532], [9.95, 5.148, 1.998], [1.824, 8.766, 6.36], [8.919, 0.876, 3.938]], "O": [[2.701, 8.362, 1.46], [2.256, 1.819, 5.676], [9.904, 7.185, 6.28], [6.829, 10.593, 2.949], [4.654, 5.918, 6.049], [10.466, 9.139, 1.403], [8.808, 3.117, 9.304], [10.223, 1.892, 4.762], [3.677, 10.345, 4.005], [0.24, 7.526, 10.077], [3.681, 6.664, 3.651], [3.632, 1.275, 8.583], [4.048, 4.825, 1.336], [8.959, 4.812, 3.555], [3.3, 6.396, 9.727], [3.489, 9.616, 6.562], [3.912, 0.784, 0.41], [8.156, 0.945, 7.239], [6.084, 5.302, 3.814], [3.859, 4.132, 4.322], [6.392, 3.191, 7.204], [7.128, 3.828, 1.177], [5.231, 0.745, 5.726], [0.352, 9.926, 6.487], [7.591, 2.18, 4.251], [8.216, 8.594, 7.801], [5.511, 6.98, 0.321], [9.492, 0.601, 2.197], [1.35, 8.161, 4.627], [8.774, 9.904, 4.745], [9.004, 6.088, 0.723], [2.45, 2.941, 10.261], [5.84, 10.587, 8.676], [5.138, 2.786, 10.131], [2.338, 9.667, 9.387], [5.261, 2.373, 2.575], [7.352, 6.784, 6.093], [3.025, 3.917, 7.456], [1.079, 10.56, 3.147], [0.716, 6.098, 2.343], [0.511, 4.967, 8.693], [7.646, 1.189, 0.185], [5.253, 7.897, 8.545], [2.234, 2.603, 2.653], [0.771, 1.725, 7.999], [5.683, 8.958, 5.223], [7.792, 8.879, 0.084], [1.888, 7.288, 7.343], [8.533, 6.067, 8.392], [5.626, 5.3, 9.062], [0.946, 0.577, 0.62], [0.938, 4.99, 5.247], [10.364, 3.55, 1.173], [9.276, 3.92, 6.645], [9.781, 10.507, 9.224], [7.597, 7.686, 3.056]], "Si": [[4.63, 5.58, 4.457], [4.513, 10.123, 5.381], [4.924, 6.675, 9.592], [8.53, 7.129, 7.162], [0.112, 10.627, 1.843], [3.766, 1.96, 10.096]], "Zn": [[8.371, 1.165, 9.187], [10.37, 3.311, 8.175], [8.02, 2.554, 6.129], [5.633, 4.511, 0.204], [1.205, 2.593, 1.016], [2.816, 10.049, 0.499], [2.369, 3.786, 5.451], [6.105, 1.251, 7.497], [0.542, 5.933, 6.951], [7.71, 4.308, 8.187], [4.929, 4.42, 7.361], [8.686, 2.977, 0.455], [9.675, 8.903, 10.309], [1.666, 6.291, 3.987], [0.82, 7.565, 1.163], [2.435, 9.03, 3.257], [6.871, 9.107, 9.182], [7.825, 10.419, 1.279], [7.09, 3.743, 3.072], [3.906, 6.733, 1.607], [0.423, 1.026, 6.086], [4.055, 10.008, 8.537], [6.011, 1.857, 0.869], [7.778, 6.202, 4.281], [9.923, 5.903, 9.805], [5.603, 7.503, 6.635], [7.474, 7.224, 1.126], [9.264, 10.144, 7.297], [10.263, 8.699, 4.992], [0.83, 0.208, 9.342], [2.365, 1.107, 3.804], [5.867, 1.228, 3.945], [2.363, 4.689, 9.268], [10.09, 3.896, 4.872], [1.925, 7.745, 9.193]]}}, "structure_relaxed_by_dft": {"cubic_cell_side_angstrom": 10.751, "positions_angstrom": {"Ga": [[7.157, 9.13, 4.024], [2.484, 2.137, 7.479], [3.767, 3.485, 2.506], [9.941, 5.112, 1.989], [1.814, 8.705, 6.343], [8.856, 0.889, 3.926]], "O": [[2.69, 8.339, 1.434], [2.253, 1.797, 5.657], [9.87, 7.159, 6.267], [6.852, 10.602, 2.972], [4.615, 5.928, 6.014], [10.395, 9.096, 1.418], [8.736, 3.109, 9.277], [10.205, 1.88, 4.725], [3.678, 10.308, 3.971], [0.245, 7.509, 10.027], [3.676, 6.677, 3.61], [3.625, 1.251, 8.543], [4.001, 4.807, 1.294], [8.946, 4.79, 3.545], [3.31, 6.372, 9.718], [3.474, 9.576, 6.536], [3.936, 0.781, 0.414], [8.12, 0.976, 7.181], [6.072, 5.315, 3.78], [3.847, 4.14, 4.289], [6.358, 3.209, 7.172], [7.122, 3.839, 1.166], [5.196, 0.76, 5.714], [0.352, 9.877, 6.48], [7.555, 2.219, 4.253], [8.145, 8.572, 7.74], [5.521, 6.943, 0.331], [9.461, 0.626, 2.183], [1.34, 8.113, 4.601], [8.75, 9.888, 4.778], [9.0, 6.087, 0.738], [2.453, 2.914, 10.222], [5.835, 10.575, 8.664], [5.144, 2.778, 10.066], [2.331, 9.628, 9.34], [5.232, 2.378, 2.556], [7.313, 6.701, 6.099], [3.007, 3.909, 7.435], [1.067, 10.501, 3.152], [0.774, 6.032, 2.3], [0.522, 4.93, 8.698], [7.609, 1.161, 0.187], [5.22, 7.899, 8.526], [2.196, 2.59, 2.647], [0.745, 1.713, 7.978], [5.673, 8.937, 5.218], [7.755, 8.83, 0.096], [1.913, 7.207, 7.305], [8.498, 6.069, 8.41], [5.643, 5.298, 9.008], [0.955, 0.537, 0.614], [0.945, 4.965, 5.221], [10.329, 3.512, 1.153], [9.285, 3.966, 6.624], [9.716, 10.461, 9.178], [7.624, 7.673, 3.063]], "Si": [[4.618, 5.59, 4.421], [4.494, 10.096, 5.361], [4.927, 6.661, 9.564], [8.494, 7.093, 7.149], [0.102, 10.582, 1.848], [3.774, 1.945, 10.044]], "Zn": [[8.305, 1.154, 9.137], [10.308, 3.297, 8.165], [7.999, 2.629, 6.123], [5.617, 4.487, 0.212], [1.2, 2.558, 0.99], [2.791, 10.03, 0.489], [2.376, 3.766, 5.436], [6.074, 1.271, 7.471], [0.527, 5.874, 6.938], [7.601, 4.334, 8.254], [4.893, 4.427, 7.303], [8.651, 2.915, 0.468], [9.63, 8.863, 10.265], [1.675, 6.251, 3.968], [0.804, 7.535, 1.155], [2.443, 8.977, 3.244], [6.857, 9.092, 9.162], [7.823, 10.361, 1.282], [7.071, 3.748, 3.053], [3.865, 6.716, 1.565], [0.406, 1.009, 6.069], [4.059, 9.953, 8.504], [5.968, 1.805, 0.867], [7.787, 6.176, 4.287], [9.906, 5.863, 9.79], [5.583, 7.494, 6.62], [7.449, 7.179, 1.141], [9.195, 10.115, 7.225], [10.235, 8.669, 4.961], [0.807, 0.178, 9.284], [2.336, 1.094, 3.797], [5.828, 1.271, 3.952], [2.371, 4.675, 9.26], [10.085, 3.864, 4.847], [1.929, 7.707, 9.147]]}}, "run_times": ["r²SCAN response to a field in our DFT code, 4 runs (99 to 103 atoms): 24 to 29 s each on one H100."]}